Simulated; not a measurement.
{"formula": "NiPtSb4", "space_group": "P2/m", "property": "electric field gradients and quadrupole couplings", "method": {"name": "r²SCAN", "program": "our DFT code", "known_error": "These runs use's own PAW data, which differ from the ground state's."}, "notes": ["The gradients are for atoms at rest. Vzz is the tensor's principal value of largest size. A coupling is the size of eQVzz/h, for the isotope's tabulated quadrupole moment Q (Stone, IAEA, INDC(NDS)-0833, 2021). A site's number counts its element's sites in the structure's order.", "Spin–orbit coupling is left out, which can move the gradients at and beside Pt and Sb. In our tests it moved some heavy elements' by next to nothing, and Bi's in Bi₂Se₃ by over half.", "We haven't compared a gradient at Pt with measurement, so the known error doesn't cover it."], "caution": "Some of these results are doubtful; see the notes after them.", "values": {"sites": {"Ni": {"Vzz_1e21_V_per_m2": 1.47, "asymmetry": 0.28, "isotope": "61Ni", "quadrupole_coupling_size_MHz": 5.75, "highest_NQR_line_MHz": 2.91}, "Pt": {"Vzz_1e21_V_per_m2": -2.35, "asymmetry": 0.36, "Vzz_axis": "towards a neighbouring Sb"}, "Sb1": {"Vzz_1e21_V_per_m2": 8.49, "asymmetry": 0.67, "isotope": "121Sb", "quadrupole_coupling_size_MHz": 111, "highest_NQR_line_MHz": 31.1}, "Sb2": {"Vzz_1e21_V_per_m2": 8.9, "asymmetry": 0.21, "isotope": "121Sb", "quadrupole_coupling_size_MHz": 117, "highest_NQR_line_MHz": 34.7}}}, "structure": {"cell": {"a": 5.286, "b": 3.986, "c": 6.414, "beta": 90.61}, "sites": [["Ni", "1a", 0, 0, 0], ["Pt", "1h", 0.5, 0.5, 0.5], ["Sb", "2m", 0.2061, 0, 0.3572], ["Sb", "2n", 0.2744, 0.5, 0.8722]], "relaxed_in": "r²SCAN", "starting_structure": "a guess, made by putting other elements into another crystal's structure, and relaxing or resizing it with learned potentials"}, "ground_state": {"method": "r²SCAN", "program": "our DFT code", "energy_above_hull_meV_per_atom": 11, "magnetic_order": "none"}, "notes_on_the_results": {"notes": ["By Löwdin's projections in our DFT code, Pt's d orbitals hold 8.97 electrons, and dxy + dx²−y² − (dxz + dyz)/2 − dz² is −0.01, with z along the axis of Vzz. These counts move charge from anions to cations, so they compare only between sites with like neighbours, and to about 0.03 electron. A positive imbalance makes Vzz more positive, but uneven p orbitals, which aren't counted, often outweigh it.", "The gradient at Pt is what is left of large parts that cancel.", "The gradient at Ni is less sure than the known error says. In our repeats of gradients over 0.3 × 10²¹ V/m² that passed our other checks, our DFT code's and VASP's sizes differed by over a quarter at 17 of 48 sites of Ni, against 4% of the sites of most other elements.", "At Ni, Sb1 and Sb2, a coarser mesh of k-points may change the gradient by up to a quarter, or by 0.04 × 10²¹ V/m² where it is small.", "The remaining notes are on the crystal's structure and ground state.", "Learned potentials relaxed some other structures of this formula and put them higher, and DFT didn't calculate them, so one may still be lower."]}, "run_times": {"this_property": ["Our DFT code, r²SCAN single point with electric field gradients (6 atoms, 2,772 k-points): 59 s on 16 vCPUs (Intel Xeon).", "Our DFT code, r²SCAN single point with electric field gradients on a coarser k-mesh as a check (6 atoms, 1,320 k-points): 66 s on 4 vCPUs (Intel Xeon).", "Our DFT code, r²SCAN single point (6 atoms, 630 k-points): 29 s on 4 vCPUs (AMD EPYC).", "Together these used 22 vCPU-minutes."]}}